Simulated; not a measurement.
{"formula": "Ag5Ga2", "space_group": "C2/c", "property": "Bader charges", "method": {"name": "r²SCAN, with Bader's analysis of the density", "program": "our DFT code", "known_error": "In our tests on over 100 crystals, our DFT code's and VASP's mean charges of an element differed by 0.01 e in the median, and by about 0.3 e at most, in perchlorates, where our DFT code's match a calculation with all the electrons."}, "notes": ["Sites are numbered by element in the order of the structure's list, and are given only where an element's atoms differ by 0.05 e or more.", "A Bader charge is not an oxidation state: in a salt it's usually smaller, and in an alloy it also counts how the atoms share the space.", "Our own script averages the atoms' charges, and gives any maximum of the density on a bond between two like atoms of a non-metal or metalloid to those atoms.", "Electrons between the atoms, as in an electride, count as an atom's unless the density has a maximum there."], "structure": {"cell": {"a": 12.774, "b": 5.037, "c": 7.391, "beta": 95.05}, "sites": [["Ag", "4e", 0, 0.1865, 0.25], ["Ag", "8f", 0.137, 0.1704, 0.9597], ["Ag", "8f", 0.2159, 0.3369, 0.3199], ["Ga", "8f", 0.0761, 0.3292, 0.6041]], "relaxed_in": "r²SCAN", "starting_structure": "a calculated one from the Alexandria database"}, "values": {"mean_charges_e": {"Ag": -0.09, "Ga": 0.23}, "charges_of_unlike_sites_e": {"Ag1": -0.12, "Ag2": -0.1, "Ag3": -0.07}, "mean_basin_volumes_Å3": {"Ag": 17.4, "Ga": 15.6}}, "ground_state": {"method": "r²SCAN", "program": "our DFT code", "energy_above_hull_meV_per_atom": 24, "magnetic_order": "none"}, "run_times": {"this_property": ["Our DFT code, r²SCAN single point with Bader charges (14 atoms, 400 k-points): 21 s on 16 vCPUs (AMD EPYC)."]}}